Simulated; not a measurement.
{"formula": "NaAg2PtCl8", "space_group": "P2/m", "property": "Bader charges", "method": {"name": "r²SCAN+rVV10, with Bader's analysis of the density", "program": "our DFT code", "known_error": "In our tests on over 100 crystals, our DFT code's and VASP's mean charges of an element differed by 0.01 e in the median, and by about 0.3 e at most, in perchlorates, where our DFT code's match a calculation with all the electrons."}, "notes": ["Sites are numbered by element in the order of the structure's list, and are given only where an element's atoms differ by 0.05 e or more.", "A Bader charge is not an oxidation state: in a salt it's usually smaller, and in an alloy it also counts how the atoms share the space.", "Our own script averages the atoms' charges, and gives any maximum of the density on a bond between two like atoms of a non-metal or metalloid to those atoms.", "Electrons between the atoms, as in an electride, count as an atom's unless the density has a maximum there.", "The values leave out spin–orbit coupling.", "The remaining notes are on the crystal's structure and ground state.", "Without a U, r²SCAN+rVV10 can turn an insulating oxide or halide with moments into a metal.", "r²SCAN+rVV10 can give a metal moments that are too large, or that the real one lacks, and can choose the wrong order."], "structure": {"cell": {"a": 6.058, "b": 7.619, "c": 6.583, "beta": 113.65}, "sites": [["Na", "1a", 0, 0, 0], ["Ag", "2k", 0, 0.2274, 0.5], ["Pt", "1b", 0, 0.5, 0], ["Cl", "2m", 0.2738, 0, 0.7517], ["Cl", "2n", 0.2123, 0.5, 0.7729], ["Cl", "4o", 0.2584, 0.2867, 0.2267]], "relaxed_in": "r²SCAN+rVV10", "starting_structure": "a calculated one from the Alexandria database"}, "values": {"mean_charges_e": {"Na": 0.88, "Ag": 0.72, "Pt": 1.07, "Cl": -0.42}, "charges_of_unlike_sites_e": {"Cl1": -0.5, "Cl2": -0.34, "Cl3": -0.43}, "mean_basin_volumes_Å3": {"Na": 8.9, "Ag": 18.4, "Pt": 14.2, "Cl": 27.2}}, "ground_state": {"method": "r²SCAN+rVV10", "program": "our DFT code", "energy_above_hull_meV_per_atom": 29, "magnetic_order": "antiferromagnetic"}, "notes_on_the_results": {"notes": ["The remaining notes are on the crystal's structure and ground state.", "The ground state's Fermi level lies about 0.2 eV below a gap of about 1.1 eV, with 2 holes between them for every 24 atoms."]}, "run_times": {"this_property": ["Our DFT code, r²SCAN+rVV10 single point with Bader charges (24 atoms, 192 k-points, spin-polarised): 77 s on 16 vCPUs (Intel Xeon)."]}}